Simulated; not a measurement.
{"formula": "ZrO2", "space_group": "Pca2_1", "property": "point defect", "of": {"defect": "Sn on Zr's site"}, "method": {"name": "r²SCAN supercell at one k-point, searched from several starting structures in PBEsol, corrected for its size, and set against HSE06's band edges, with the energies of the states that are stable or nearly so from a larger supercell of 192 atoms", "program": "VASP 6.6.1, with our DFT code for the band edges and the permittivity, and pydefect 0.10.1 for the correction", "known_error": "This sort of defect wasn't checked systematically, but donors' levels deeper than 0.1 eV were 0.4 eV from measured ones on average, and anion vacancies' 0.6 eV; formation energies were 0.5 eV off for Schottky and Frenkel pairs, nearly all in halides, and a like calculation of neutral oxygen vacancies was 0.8 eV off; those tests had no larger supercell."}, "notes": ["Charges from +2 to −2 were calculated, in a supercell of 96 atoms whose images lie 10.6 Å apart. There, at one mean-value k-point, away from Γ, VASP relaxed 45 defect structures with PBEsol, and then, with r²SCAN, the best at each charge that the defect held. A relaxation stops, often at its first step in the second functional, once it is predicted to gain under 4 meV more in the first or 8 meV in the second, and that gain is counted. One that runs out of steps may have up to 50 meV left. The size correction (after Kumagai and Oba) uses a static permittivity of 22 to 28 by axis.", "An electron that might trap itself beside it wasn't sought. This Sn has no valence electron left to give once the defect's charge is 0, so at +2 the further holes are on the host's atoms. Only the nearest neighbours are listed, so longer bonds may be left out. HSE06 often makes so wide a gap too narrow, by a few tenths of an eV or, in the widest, by over 2 eV, so levels may lie further from one edge or both than is given, and one just inside the true gap may be missed. The edges' error also passes into the formation energies of charged states, and of those with a shallow or localised carrier.", "The remaining notes are on the crystal's structure and ground state.", "The gap in r²SCAN is typically 20 to 30% too narrow, by our tests."], "caution": "Some of these results are doubtful; see the notes after them.", "structure": {"cell": {"a": 5.287, "b": 5.073, "c": 5.098}, "sites": [["Zr", "4a", 0.0306, 0.2336, 0], ["O", "4a", 0.1342, 0.4323, 0.3582], ["O", "4a", 0.2294, 0.9637, 0.7512]], "relaxed_in": "r²SCAN", "starting_structure": "a calculated one from the Materials Project"}, "values": {"host_band_gap_eV": 5.5, "stable_charges": [0, -2], "further_charges_may_be_stable": true, "transition_levels": [{"charges": "0/-2", "above_valence_band_eV": 4.35, "below_conduction_band_eV": 1.15}], "formation_energy_with_fermi_level_at_valence_band_top_eV": {"0": 0.62, "-1": 5.2, "-2": 9.32}, "formation_energy_with_fermi_level_in_mid_gap_eV": 0.62, "growth_for_these_energies": {"favours_the_defect": "most", "chemical_potentials_from_elements_at_0_K_eV": {"Sn": 0.0, "Zr": -5.57}, "in_equilibrium_with": ["solid SnO₂ from the Materials Project"]}, "capture_of_a_carrier": {"charge_before": -2, "captures": "hole", "zero_phonon_line_eV": 4.12, "relaxation_energy_eV": 1.06, "mean_phonon_energy_meV": 61, "huang_rhys_factor": 17.4, "classical_barrier_to_nonradiative_capture_eV": 2.19, "emission_peak_if_radiative_eV": 3.06, "emission_width_at_300_K_eV": 0.66}}, "ground_state": {"method": "r²SCAN", "program": "our DFT code", "energy_above_hull_meV_per_atom": 17, "magnetic_order": "none"}, "notes_on_the_results": {"notes": ["Aligned by the mean electrostatic potential, HSE06's valence-band top lies 0.73 eV below r²SCAN's, and its conduction-band bottom 0.38 eV above r²SCAN's, whose gap is 4.39 eV with the supercell's settings. Unless it is said below, a deep level stays put while those edges move, so its depth changes by that edge's shift.", "With r²SCAN, VASP also relaxed the states that are stable or nearly so in a larger supercell, of 192 atoms whose images lie 14.4 Å apart, and corrected them likewise. That changed their energies by +0.01 eV at +2, +0.01 eV at +1 with the hole trapped, 0.00 eV at 0, −0.02 eV at −1 and −0.05 eV at −2. The results include those changes, while the structures, the relaxation that follows a capture and any other state's energy are the first cell's. Counting from the valence-band top, the first cell alone gave (+2/+1) at 0.43 eV; (+1/0) at 0.59 eV; (0/−2) at 4.37 eV. Not all of that is settled.", "The level (0/−2) takes more than one electron at once (negative U), and there the charge −1 lies 0.23 eV higher.", "At a charge of 0, it has 7 O at 2.03 to 2.38 Å, where Zr had 7 O at 2.04 to 2.27 Å. At a charge of +2, it has 7 O at 1.98 to 2.41 Å, where Zr had 7 O at 2.04 to 2.27 Å, and lies 0.3 Å off the site, and one O atom has moved 1.0 Å off its site, and two O have formed a bond of 1.53 Å. At a charge of −2, it has 7 O at 2.20 to 2.55 Å, where Zr had 7 O at 2.04 to 2.27 Å. At a charge of +1 the defect has the localised hole. 67% of its orbital is on one O, with 19% in all on two more O nearby. The first O's bond to Sn, of 2.03 Å, lengthens by 0.04 Å, and its 2 bonds to Zr, of 2.17 Å, lengthen by 0.14 Å.", "At a charge of −2 the defect can capture a hole from the valence-band top, which frees 4.12 eV. The atoms then move, by 1.8 amu^½ Å in mass-weighted distance, and give 1.06 eV to phonons, so the emission peaks at 3.06 eV. Of that relaxation, 0.30 eV is the correction for the cell's size, mostly for the ions' polarisation beyond it. The motion and its forces are only those within the cell. By the forces that set off that motion, the phonons' mean energy is 61 meV, and so the Huang–Rhys factor is 17. That makes the band 0.60 eV wide at half its height in the cold, and 0.66 eV at 300 K. The two states' parabolas cross 2.2 eV up, which is the classical barrier to capture without light. Any error in HSE06's gap passes into these energies. This capture is at the level (−1/−2), 4.12 eV above the valence-band top and 1.38 eV below the conduction-band bottom. That isn't among the levels above, since the state at a charge of −1 misses being stable by 0.23 eV where it comes nearest. In that state, with one unpaired electron and 43% of the atoms' spin on one Sn, it has 7 O at 2.11 to 2.47 Å, where Zr had 7 O at 2.04 to 2.27 Å. Stiff modes rule the phonons' mean energy, so the Huang–Rhys factor is a lower bound. The hole is taken from its band's edge, though by this method it first traps itself in this crystal, by 0.52 eV, which would lower the zero-phonon line by as much. In our tests in GaN, this method's emission peaks were 0.15 to 0.9 eV too low.", "A hole traps itself beside it by 0.58 eV, and in the perfect crystal by 0.52 eV, so the defect hardly binds it, and the energy and levels at a charge of +1 aren't counted. Whether a charge more positive than 0 is stable isn't known, since that turns on an energy that this method can't give.", "These numbers aren't settled, and are only for information. With the Fermi level at the valence-band top, the formation energy came out at −0.40 eV at a charge of +2 and 0.04 eV at +1. A localised carrier's energy is from an orbital of the distorted cell without it, and moves with its band edge from r²SCAN to HSE06. Counted from the valence-band top, the runs put the level (+2/+1) at 0.44 eV and the level (+1/0) at 0.58 eV.", "O₂ is taken as no richer than at 1000 K and 1 bar, and all else is at 0 K. With the Fermi level less than 0.84 eV below the conduction-band bottom its energy is below zero, so it would form until it had pushed the Fermi level back.", "This defect has no settled list of stable charges in HSE06, so the functionals aren't compared on those, or on whether it has donor or acceptor levels. The one level that can be compared is (0/−2): r²SCAN and HSE06 put it 79% and 79% of the way up their gaps, and differ by under 1% of the gap. Levels that aren't settled in HSE06 are left out of this comparison, and the functionals may differ more on those. These results aren't independent: the hybrid starts from r²SCAN's structures and spins and tries no other charge, and r²SCAN takes HSE06's band edges. The defect wasn't calculated in DD-RSH-CAM.", "Across a series of dopants on Zr's site in this crystal, r²SCAN, HSE06 and DD-RSH-CAM agree on the trend of the levels that all three give as values. Among 12 dopants, 24 pairs of those levels have the same charges and lie at least 5% of the gap apart in some functional, and all three put 24 of these pairs in the same order. That leaves out any level that one of them doesn't settle, on which they may agree less. On whether a dopant can turn positive, negative, both or neither anywhere in the gap, they agree for 9 of the 10 whose stable charges all three give.", "The remaining notes are on the crystal's structure and ground state.", "The crystal lies 17 meV per atom above another structure of this formula, a measured one (COD 2300296) in space group P2_1/c."]}, "run_times": {"this_property": ["Our DFT code, r²SCAN single point (12 atoms, 72 k-points): 4 s on 4 vCPUs (AMD EPYC).", "Our DFT code, HSE06 single point with band energies (12 atoms, 36 k-points, bands at 8 k-points): 55 s on 16 vCPUs (Intel Xeon).", "Our DFT code, r²SCAN single point with band energies (12 atoms, 128 k-points, bands at 4 k-points): 6 s on 4 vCPUs (AMD EPYC).", "Our DFT code, r²SCAN DFPT Γ-point phonons, permittivity and Born charges with their ground state (12 atoms, 72 k-points, further k-points of its own for the field's response): 13 s on 16 vCPUs (AMD EPYC).", "pydefect, finite-size charge corrections, 57 runs: 2 to 4 s each on 4 vCPUs (Intel Xeon), summing to 2.1 min.", "Its runs, timed or not, include those on the perfect crystal, and any on an element, but not those behind its hull of competing phases."]}}